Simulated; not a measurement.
{"formula": "Cu2HgI4", "space_group": "I-42m", "property": "orbital make-up of the electronic states", "method": {"name": "r²SCAN+rVV10, with Löwdin's projections of the states", "program": "our DFT code", "known_error": "In our tests on 61 crystals, our DFT code and VASP agreed within 0.05 eV on a centre and 1 point on a share nine times in ten, but another choice of orbitals often changes a share by 10 to 60% of itself, and typically moves a centre by 0.1 eV, or by 0.3 for an early metal's d and 0.7 for a metal's p."}, "notes": ["Our DFT code projects the states on free atoms' orbitals, made orthogonal by Löwdin's method, and our own script averages over energy, so counts and shares are approximate.", "A shell's centre is the mean energy of the middle 80% of its filled states, over all its element's atoms, and its marks are the means around their 10% and 90% points. Its count includes its share of the bonds, so a formally empty shell has one too.", "Energies are from the valence-band top, and states are counted down to −12 eV, or −17 for Hg 5d and I 5p. A shell may have gaps between its marks, so its centre is a mean and needn't be a level. Weight in a distant band can pull a mark far out, and the centre too.", "The shares of the highest filled and the lowest empty state are means over any states that are degenerate with them. Those within 0.3 eV can differ, since a flatter band nearby can outweigh that state.", "These states are calculated without spin–orbit coupling, which would split Hg 5d and I 5p.", "The remaining notes are on the crystal's structure and ground state.", "r²SCAN binds monovalent Cu in halides too weakly against divalent Cu and the metal, by 0.3 to 0.5 eV for each Cu atom in our tests against measurement. So it makes the real CuCl, CuBr and CuI unstable, and halides with less Cu too stable.", "r²SCAN+rVV10 puts Cu's and Ag's filled d levels too high, so such a compound's gap is typically 1 to 2 eV too narrow, and can close.", "With spin–orbit coupling a gap in r²SCAN+rVV10 is usually too narrow, so it needn't be nearer the real one than the gap without."], "caution": "Some of these results are doubtful; see the notes after them.", "structure": {"cell": {"a": 6.03, "c": 12.348}, "sites": [["Cu", "4d", 0, 0.5, 0.25], ["Hg", "2a", 0, 0, 0], ["I", "8i", 0.2273, 0.2273, 0.3692]], "relaxed_in": "r²SCAN+rVV10", "starting_structure": "a measured one from the Crystallography Open Database"}, "values": {"filled_shells": {"Cu 3d": {"electrons_per_atom": 9.9, "centre_eV": -1.42, "lower_mark_eV": -3.1, "upper_mark_eV": -0.6}, "Hg 5d": {"electrons_per_atom": 10.0, "centre_eV": -7.26, "lower_mark_eV": -7.4, "upper_mark_eV": -6.4}, "I 5p": {"electrons_per_atom": 5.4, "centre_eV": -3.17, "lower_mark_eV": -5.2, "upper_mark_eV": -0.8}}, "shares_within_0.3_eV_of_the_valence_band_top_percent": {"Cu 3d": 52, "I 5p": 46, "Hg 5d": 1, "the rest": 2}, "shares_within_0.3_eV_of_the_conduction_band_bottom_percent": {"I 5p": 40, "Cu 3d": 3, "the rest": 56}, "shares_of_the_highest_filled_state_percent": {"I 5p": 50, "Cu 3d": 48, "Hg 5d": 1, "the rest": 1}, "shares_of_the_lowest_empty_state_percent": {"I 5p": 33, "Cu 3d": 1, "the rest": 65}}, "ground_state": {"method": "r²SCAN+rVV10", "program": "our DFT code", "energy_above_hull_meV_per_atom": 5, "magnetic_order": "none"}, "notes_on_the_results": {"notes": ["The rest of the states lies in shells that aren't named, such as most elements' outer s, or in no orbital, as between the atoms. At the conduction-band bottom it is so large that the named shells are a poor description. Most metals' empty p shells aren't projected on, so their neighbours' counts and shares take in part of that weight."]}, "run_times": {"this_property": ["Our DFT code, r²SCAN+rVV10 single point with density of states (7 atoms, 6×6×6 k-mesh, 10×10×10 k-mesh for the density of states): 18 s on 16 vCPUs (AMD EPYC)."]}}